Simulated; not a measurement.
{"formula": "Nb2Cr3Al", "space_group": "R-3m", "property": "relaxed structure and formation energy", "method": {"name": "r²SCAN", "program": "dft", "known_error": "On alloys and other crystals with few anions or none in our tests, it missed measured formation enthalpies by 0.05 eV per atom and volumes by 1.5% on average. Its competing phases and elements may have used any of our builds. Put on one zero, their energies agreed within 0.13 meV per atom in nine of ten, but about one magnetic run in fifty ended in another state."}, "notes": ["A learned potential took the relaxation's first steps, and DFT finished it. No distortion of lower symmetry was looked for, except any that an order of spins or orbitals brings, so the crystal may be unstable against one.", "The hull is built from a list of measured and predicted phases of these elements, in the same method. Most of those were relaxed by a learned potential and then loosely by DFT, which in a few left the potential's cell as it was.", "In our tests the cohesive energies of 22 transition metals missed by 0.4 eV per atom on average, and a compound carries its elements' errors in proportion.", "The states at the Fermi level are averaged over about 0.1 eV.", "The formation energy is relative to bcc Nb, antiferromagnetic bcc Cr and fcc Al.", "Our list of phases has no other structure of this formula, so none was compared.", "r²SCAN puts the magnetic metals Cr, Fe and Co too low in energy beside many of their compounds, so one that has been made can seem unstable, most of all where that element is among its competing phases. In our tests, the formation energies of CoSb, Co₂P, Zr₂Co, HfCo₂, FeGe, FeSi and Cr₃Si lay about 0.1 to 0.2 eV per atom above measured ones, but those of Pt's alloys with Cr or Fe (CrPt₃, FePt, FePt₃ and Fe₃Pt) lay about as far below."], "structure": {"cell": {"a": 4.816, "c": 12.647}, "sites": [["Nb", "6c", 0, 0, 0.3778], ["Cr", "9d", 0.5, 0, 0.5], ["Al", "3a", 0, 0, 0]], "relaxed_in": "r²SCAN", "before_relaxation": {"source": "a calculated one from the Alexandria database", "space_group": "R-3m", "cell": {"a": 4.844, "c": 12.694}, "sites": [["Nb", "6c", 0, 0, 0.3775], ["Cr", "9d", 0.5, 0, 0.5], ["Al", "3a", 0, 0, 0]]}}, "values": {"formation_energy_eV_per_atom": -0.033, "energy_above_hull_meV_per_atom": 142, "cohesive_energy_eV_per_atom": 4.52, "band_gap_eV": 0.0, "states_at_fermi_level_per_eV_per_atom": 0.54, "unenhanced_sommerfeld_coefficient_mJ_per_K2_per_mol_of_atoms": 1.26, "density_g_per_cm3": 7.23, "volume_Å3_per_atom": 14.11, "magnetic_order": "none", "dimensions_of_bonding": 3, "is_polar": false, "nearest_neighbours_Å": {"Cr–Cr": 2.41, "Cr–Al": 2.53, "Nb–Al": 2.84}, "neighbours": {"Nb": "3 Al at 2.84 Å, 9 Cr (6 at 2.86 and 3 at 3.01 Å) and 4 Nb (3 at 3.00 and 1 at 3.09 Å)", "Cr": "4 Cr at 2.41 Å, 2 Al at 2.53 Å and 6 Nb (4 at 2.86 and 2 at 3.01 Å) [icosahedron]", "Al": "6 Cr at 2.53 Å and 6 Nb at 2.84 Å [icosahedron]"}, "lowest_mixture_of_other_formulas": [{"formula": "Nb2Al", "space_group": "P4_2/mnm", "share_of_atoms": 0.5, "formation_energy_eV_per_atom": -0.349, "structure_is_from": "the Materials Project"}, {"formula": "Cr", "share_of_atoms": 0.5}], "energy_above_that_mixture_meV_per_atom": 142}, "notes_on_the_results": {"notes": ["The relaxed crystal is itself among the listed phases, one from Alexandria.", "No lower state came from starting with parallel or opposed spins."]}, "run_times": {"relaxation_and_ground_state": ["The learned potential PET-OMat, first guess at the structure, which DFT may not use (6 atoms): 8 s on 4 vCPUs (Intel Xeon).", "r²SCAN single point, 4 runs: from 6 s (6 atoms, 10×10×10 k-mesh) to 20 s (12 atoms, 256 k-points, spin-polarised, light settings) on 4 vCPUs (AMD EPYC), summing to 50 s.", "r²SCAN single point, 3 runs (12 atoms, 256 k-points, spin-polarised, light settings): 16 to 35 s each on 16 vCPUs, summing to 72 s.", "r²SCAN relaxation (6 atoms, 448 k-points, 5 steps): 5 s on 4 vCPUs (AMD EPYC 9R45).", "r²SCAN relaxation (6 atoms, 10×10×10 k-mesh, 4 steps): 8 s on 16 vCPUs (AMD EPYC).", "r²SCAN single point, 7 runs (spin-polarised, light settings): from 13 s (6 atoms, 8×8×8 k-mesh) to 30 s (12 atoms, 256 k-points) on 4 vCPUs (AMD EPYC), summing to 2.1 min.", "r²SCAN single point, 4 runs (12 atoms, spin-polarised, light settings): from 15 s to 20 s (both of those: 256 k-points) on 16 vCPUs (AMD EPYC), summing to 72 s.", "r²SCAN relaxation, 6 runs (12 atoms): from 14 s (256 k-points, 6 steps) to 49 s (200 k-points, spin-polarised, 10 steps) on 16 vCPUs (AMD EPYC), summing to 3.4 min.", "r²SCAN single point with band energies (6 atoms, 8×8×8 k-mesh, bands at 288 k-points): 12 s on 4 vCPUs (Intel Xeon 6975P-C).", "Together these used 1.8 vCPU-hours."]}}